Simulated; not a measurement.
{"formula": "Pb6In10S21", "space_group": "C2/m", "property": "spin–orbit splittings at the band edges", "method": {"name": "r²SCAN with spin–orbit coupling", "program": "dft", "known_error": "In our tests on 11 semiconductors with no atom heavier than tellurium, r²SCAN's split-off energies were typically 5% under the measured ones (in Carrier and Wei, arXiv:cond-mat/0403409), while its gaps are usually too narrow, and its spin splittings have had only one test against measurement (Sakano et al., arXiv:1205.3005)."}, "notes": ["The bands, and so the gap, were made self-consistent with spin–orbit coupling, with no atom moved.", "The crystal has an inversion, which with time reversal keeps every level twofold, so no band's spins are split.", "Coordinates of k are in the reciprocal axes of the conventional cell."], "caution": "The crystal's structure or ground state is in some doubt; see the notes after the results.", "structure": {"cell": {"a": 27.788, "b": 3.878, "c": 15.84, "beta": 95.57}, "sites": [["Pb", "4i", 0.0491, 0, 0.4283], ["Pb", "4i", 0.0753, 0, 0.7053], ["Pb", "4i", 0.1361, 0, 0.2407], ["In", "4i", 0.1, 0, 0.9809], ["In", "4i", 0.2151, 0, 0.6913], ["In", "4i", 0.2639, 0, 0.108], ["In", "4i", 0.3122, 0, 0.5161], ["In", "4i", 0.4866, 0, 0.8721], ["S", "2a", 0, 0, 0], ["S", "4i", 0.0263, 0, 0.2351], ["S", "4i", 0.1509, 0, 0.5637], ["S", "4i", 0.1955, 0, 0.9751], ["S", "4i", 0.2361, 0, 0.4021], ["S", "4i", 0.2811, 0, 0.8128], ["S", "4i", 0.3271, 0, 0.2398], ["S", "4i", 0.3817, 0, 0.6336], ["S", "4i", 0.3981, 0, 0.905], ["S", "4i", 0.4215, 0, 0.126], ["S", "4i", 0.4657, 0, 0.4052]], "relaxed_in": "r²SCAN", "starting_structure": "a measured one from the Crystallography Open Database"}, "values": {"r²SCAN_gap_without_the_coupling_eV": 1.35, "r²SCAN_gap_with_the_coupling_eV": 1.3, "valence_top_at": "zone-boundary point k = (1, 0, 0)", "conduction_bottom_at": "zone-boundary point k = (0, 0, 0.5)", "valence_spin_splitting_meV": 0, "valence_spin_splitting_coefficient_α_eV_Å": 0, "conduction_spin_splitting_meV": 0, "conduction_spin_splitting_coefficient_α_eV_Å": 0}, "ground_state": {"method": "r²SCAN", "program": "dft", "energy_above_hull_meV_per_atom": 2, "magnetic_order": "none"}, "notes_on_the_results": {"notes": ["Without the coupling, neither edge is a threefold level that lies clear of the other bands, so no split-off energy is given.", "The remaining notes are on the crystal's structure and ground state.", "Spin–orbit coupling narrows the gap in r²SCAN little, if at all. In our tests on such compounds of Pb, Bi or Po, that gap was typically 20 to 30% narrower than HSE06's, which may itself be too wide."]}, "run_times": {"this_property": ["r²SCAN+SOC single point with band energies (37 atoms, 20 k-points, with a search for the band edges over many further k-points): 82 s on 16 vCPUs (Intel Xeon)."]}}